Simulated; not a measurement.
{"formula": "RuSb2", "space_group": "Pnnm", "property": "the gap in a hybrid whose exact exchange follows the crystal's screening at every distance", "method": {"name": "a range-separated dielectric-dependent hybrid, starting from the crystal as relaxed in r²SCAN", "program": "dft", "run_in": "DD-RSH-CAM", "by_quantity": ["band gap: DD-RSH-CAM; without spin–orbit coupling, which may invert its bands"], "in_general": "DD-RSH-CAM (Chen et al., 2018, Phys. Rev. Materials 2, 073803) has full exact exchange at short range, and at long range a share 1/ε∞, by r²SCAN. Elements beyond Ni bring spin–orbit coupling, except beside some lanthanides. Zero-point motion is omitted. On 37 semiconductors without O or Cu, at measured cells, its mean error was 0.16 eV, and plain HSE06's 0.22. Many oxides' gaps are 0.5 to 1 eV too wide. The DFT code gives the permittivity, the screening and the levels. Our own scripts fit the range, and find the band edges, taking levels between the k-mesh's points from a like hybrid of shorter range.", "caveats": ["Where a band edge is made of d levels whose shell isn't full, DD-RSH-CAM's gap can be far too wide: by 1 to 3 eV in the monoxides from MnO to NiO (Liu et al., 2020, J. Phys.: Condens. Matter 32, 015502). In our tests it is 0.7 eV too wide in TiO₂, whose shell is empty, and in LiCoO₂, whose cobalt has no moment, it is 6.5 eV where HSE06 gives 4.2."]}, "notes": ["The DFT code calculated the crystal as relaxed in r²SCAN, with no atom moved, and made its orbitals self-consistent in the dielectric-dependent hybrid DD-RSH-CAM. Here its share of exact exchange falls from 100% at short range to 4.6% at long range, and the rest is PBE's. The share is half way down when two electrons are 0.35 Å apart.", "Where a band edge is made of d levels whose shell isn't full, DD-RSH-CAM's gap can be far too wide: by 1 to 3 eV in the monoxides from MnO to NiO (Liu et al., 2020, J. Phys.: Condens. Matter 32, 015502). In our tests it is 0.7 eV too wide in TiO₂, whose shell is empty, and in LiCoO₂, whose cobalt has no moment, it is 6.5 eV where HSE06 gives 4.2."], "caution": "Some of these results are doubtful; see the notes after them.", "structure": {"cell": {"a": 5.979, "b": 6.714, "c": 3.214}, "sites": [["Ru", "2a", 0, 0, 0], ["Sb", "4g", 0.1825, 0.3588, 0]], "relaxed_in": "r²SCAN", "starting_structure": "a measured one from the Crystallography Open Database"}, "values": {"band_gap_by_DD-RSH-CAM_in_eV": null, "excess_of_the_least_direct_gap_over_the_band_gap_by_DD-RSH-CAM_in_eV": null, "electronic_permittivity_by_r²SCAN": 21.61, "inverse_range_of_the_screening_in_Å⁻¹": 1.36}, "notes_on_the_results": {"notes": ["The share at long range is the inverse of the electronic permittivity, which by perturbation theory in r²SCAN is 21.6, the mean of the principal values 17.6, 20.9 and 26.4. One share is a rough description of screening that differs so much by direction.", "The inverse range, μ = 1.36 Å⁻¹, is fitted to the screening, as calculated at 540 wavevectors in the random-phase approximation on r²SCAN's bands.", "Band gap in DD-RSH-CAM, without spin–orbit coupling: 0.34 eV, indirect, from the zone-boundary point k = (0.5, 0.5, 0.5) to a point near k = (0, 0, 0.28). The least direct gap is 0.72 eV, at a point near k = (0, 0.29, 0.26). Here k is in the reciprocal axes of the conventional cell.", "The gap with the coupling isn't given. The coupling leaves r²SCAN with a gap of only 0.18 eV, so this calculation can't rule out that it inverts the bands, which this hybrid would misjudge."]}, "run_times": {"this_calculation": ["r²SCAN DFPT permittivity and Born charges with their ground state (6 atoms, 300 k-points, 1,600-point k-mesh for the field's response in a reduced basis): 92 s on 16 vCPUs (AMD EPYC).", "RPA@r²SCAN dielectric matrix at one q-point with its ground state (6 atoms, 4 k-points, 1,158 empty bands, 150 eV screening cutoff): 16 s on 16 vCPUs (AMD EPYC).", "DD-RSH-CAM single point (6 atoms, 108 k-points): 41 s on 16 vCPUs (Intel Xeon).", "DD-RSH-CAM's screened stand-in single point with band energies, 3 runs (6 atoms, 108 k-points): from 83 s (bands at 10 k-points) to 1.9 min (bands at 9 k-points) on 16 vCPUs, summing to 4.8 min.", "r²SCAN+SOC single point with band energies (6 atoms, 90 k-points, with a search for the band edges over many further k-points): 70 s on 16 vCPUs (AMD EPYC).", "Together these used 2.3 vCPU-hours."]}}